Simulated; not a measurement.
{"formula": "MgNb2O6", "space_group": "Pbcn", "property": "point defect", "of": {"defect": "Al on Mg's site"}, "method": {"name": "r²SCAN supercell at one k-point, searched from several starting structures in PBEsol, corrected for its size, and set against HSE06's band edges, with the energies of the states that are stable or nearly so from a larger supercell of 288 atoms", "program": "VASP 6.6.1, with our DFT code for the band edges and the permittivity, and pydefect 0.10.1 for the correction", "known_error": "Twenty donors' levels were 0.15 eV from measured ones on average, but the seven deeper than 0.1 eV were 0.4 off and the worst 1.4; formation energies were 0.5 eV off for Schottky and Frenkel pairs, nearly all in halides, and a like calculation of neutral oxygen vacancies was 0.8 eV off; those tests had no larger supercell."}, "notes": ["Charges from +1 to −3 were calculated, in a supercell of 144 atoms whose images lie 11.4 Å apart. There, at one mean-value k-point, away from Γ, VASP relaxed 26 defect structures with PBEsol, and then, with r²SCAN, the best at each charge that the defect held. A relaxation stops, often at its first step in the second functional, once it is predicted to gain under 4 meV more in the first or 8 meV in the second, and that gain is counted. One that runs out of steps may have up to 50 meV left. The size correction (after Kumagai and Oba) uses a static permittivity of 14 to 32 by axis.", "The remaining notes are on the crystal's structure and ground state.", "In a wide-gap oxide of Ti, V, Nb, Ta, Mo or W, the gap in r²SCAN is typically 0 to 15% below the measured edge of absorption, by our tests."], "caution": "Some of these results are doubtful; see the notes after them.", "values": {"host_band_gap_eV": 5.2, "stable_charges": [1, 0], "further_charges_may_be_stable": true, "transition_levels": [{"charges": "+1/0", "above_valence_band_eV": 4.29, "below_conduction_band_eV": 0.91, "kind": "electron localised at the defect"}], "formation_energy_with_fermi_level_at_valence_band_top_eV": {"+1": -3.84, "0": 0.45}, "formation_energy_with_fermi_level_in_mid_gap_eV": -1.24, "growth_for_these_energies": {"favours_the_defect": "most", "chemical_potentials_from_elements_at_0_K_eV": {"Al": -3.13, "Mg": -3.14}, "in_equilibrium_with": ["solid NbO₂ from the Materials Project", "solid AlNbO₄ from the Materials Project"]}, "unpaired_electrons": {"+1": 0, "0": 1}, "capture_of_a_carrier": {"charge_before": 0, "captures": "hole", "zero_phonon_line_eV": 4.29, "relaxation_energy_eV": 0.89, "mean_phonon_energy_meV": 80, "huang_rhys_factor": 11.2, "classical_barrier_to_nonradiative_capture_eV": 3.25, "emission_peak_if_radiative_eV": 3.4, "emission_width_at_300_K_eV": 0.66}}, "structure": {"cell": {"a": 14.218, "b": 5.716, "c": 5.028}, "sites": [["Mg", "4c", 0, 0.1655, 0.25], ["Nb", "8d", 0.1597, 0.3161, 0.748], ["O", "8d", 0.0793, 0.1154, 0.5904], ["O", "8d", 0.0958, 0.3948, 0.0714], ["O", "8d", 0.2444, 0.375, 0.4202]], "relaxed_in": "r²SCAN", "starting_structure": "a measured one from the Crystallography Open Database"}, "ground_state": {"method": "r²SCAN", "program": "our DFT code", "energy_above_hull_meV_per_atom": 0, "magnetic_order": "none"}, "notes_on_the_results": {"notes": ["Aligned by the mean electrostatic potential, HSE06's valence-band top lies 0.74 eV below r²SCAN's, and its conduction-band bottom 0.42 eV above r²SCAN's, whose gap is 4.05 eV with the supercell's settings. Unless it is said below, a deep level stays put while those edges move, so its depth changes by that edge's shift.", "With r²SCAN, VASP also relaxed the states that are stable or nearly so in a larger supercell, of 288 atoms whose images lie 15.2 Å apart, and corrected them likewise. That changed their energies by +0.01 eV at +1, −0.06 eV at 0 with the electron trapped, 0.00 eV at −1, +0.05 eV at −2 and +0.12 eV at −3. The results include those changes, while the structures, the relaxation that follows a capture and any other state's energy are the first cell's. Counting from the valence-band top, the first cell alone gave (+1/0) at 4.37 eV; (0/−1) at 4.46 eV; (−1/−2) at 4.60 eV; (−2/−3) at 4.67 eV. Not all of that is settled.", "At the level (+1/0) the electron is localised on a single Nb (one with 6 O neighbours). Its energy is taken from the orbital that it fills, in the distorted cell with that orbital empty, since r²SCAN would spread it out, and moves with the conduction-band bottom from r²SCAN to HSE06.", "At a charge of +1, it has 6 O at 1.90 to 1.96 Å, where Mg had 6 O at 2.07 to 2.12 Å. At a charge of −1, with two unpaired electrons and 54% of the atoms' spin on two Nb, it has 6 O at 1.88 to 1.95 Å, where Mg had 6 O at 2.07 to 2.12 Å. At a charge of −2, with one unpaired electron and 55% of the atoms' spin on one Nb, it has 6 O at 1.83 to 1.94 Å, where Mg had 6 O at 2.07 to 2.12 Å. At a charge of −3, it has 6 O at 1.83 to 1.93 Å, where Mg had 6 O at 2.07 to 2.12 Å. At a charge of 0 the defect has the localised electron. 77% of its orbital is on one Nb. The Nb's 6 bonds to O, of 1.82 to 2.27 Å, lengthen by between 0.00 and 0.14 Å.", "At a charge of 0 the defect can capture a hole from the valence-band top, which frees 4.29 eV. The atoms then move, by 1.7 amu^½ Å in mass-weighted distance, and give 0.89 eV to phonons, so the emission peaks at 3.40 eV. Of that relaxation, 0.25 eV is the correction for the cell's size, mostly for the ions' polarisation beyond it. The motion and its forces are only those within the cell. By the forces that set off that motion, the phonons' mean energy is 80 meV, and so the Huang–Rhys factor is 11. That makes the band 0.63 eV wide at half its height in the cold, and 0.66 eV at 300 K. The two states' parabolas cross 3.3 eV up, which is the classical barrier to capture without light. Any error in HSE06's gap passes into these energies. Stiff modes rule the phonons' mean energy, so the Huang–Rhys factor is a lower bound. The hole is taken from its band's edge, though by this method it first traps itself in this crystal, by 0.61 eV, which would lower the zero-phonon line by as much. In our tests in GaN, this method's emission peaks were 0.15 to 0.9 eV too low.", "At a charge of −1, but for the move of the conduction-band bottom to HSE06's, electrons are bound hardly more deeply than in the perfect crystal, if at all, and may lie on the host. So that charge isn't counted. By this method an electron also traps itself in the perfect crystal, by 0.65 eV, so no more than the rest of its depth binds it to the defect. Whether a charge more negative than 0 is stable isn't known, since that turns on an energy that this method can't give.", "These numbers aren't settled, and are only for information. With the Fermi level at the valence-band top, the formation energy came out at 4.98 eV at a charge of −1, 9.62 eV at −2 and 14.36 eV at −3. Counted from the valence-band top, the runs put the level (0/−1) at 4.53 eV, the level (−1/−2) at 4.65 eV and the level (−2/−3) at 4.73 eV.", "O₂ is taken as no richer than at 1000 K and 1 bar, and all else is at 0 K. With the Fermi level less than 3.84 eV above the valence-band top its energy is below zero, so it would form until it had pushed the Fermi level back.", "Each charge's spin was chosen at a k-point that splits degenerate levels, and in PBEsol unless another came close there, so a higher one may be the true one. This Al has its usual valence at a charge of +1, so at −2 and −3 the last electrons may be trapped on the host's atoms beside it. Only the nearest neighbours are listed, so longer bonds may be left out. In such a compound of Nb, HSE06's gap may be too wide as well as too narrow, and the levels' depths err with it. The edges' error also passes into the formation energies of charged states, and of those with a shallow or localised carrier."]}, "run_times": {"this_property": ["Our DFT code, r²SCAN single point (36 atoms, 24 k-points): 10 s on 4 vCPUs (AMD EPYC 9R45).", "Our DFT code, HSE06 single point with band energies (36 atoms, 18 k-points, bands at 6 k-points): 3.7 min on 16 vCPUs (AMD EPYC).", "Our DFT code, r²SCAN single point with band energies (36 atoms, 50 k-points, bands at 4 k-points): 7 s on 16 vCPUs (AMD EPYC).", "Our DFT code, r²SCAN DFPT Γ-point phonons, permittivity and Born charges with their ground state (36 atoms, 24 k-points, further k-points of its own for the field's response): 1.8 min on 16 vCPUs (Intel Xeon).", "pydefect, finite-size charge corrections, 41 runs: 2 to 5 s each on 4 vCPUs, summing to 2.1 min.", "Its runs, timed or not, include those on the perfect crystal, and any on an element, but not those behind its hull of competing phases."]}}